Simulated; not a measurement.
{"formula": "HfPtCuZn", "space_group": "F-43m", "property": "optical response and colour of a metal", "method": {"name": "r²SCAN", "program": "dft", "known_error": "In our tests on 21 metals, its reflectance near 633 nm missed the measured one by 4 percentage points in the median, but by 19 to 28 in copper, TiN and AuAl₂, and in an earlier test by 38 in VN."}, "notes": ["The spectrum is that of independent particles, without local fields or spin–orbit coupling. The free electrons' damping isn't calculated, but taken as 0.1 eV. The transitions between bands are smeared by 0.1 eV, and their lifetimes, which would smooth peaks and dips, are left out.", "A reflectance is a flat surface's at normal incidence, and the colour is that of its mirror reflection in daylight. They and ε are means over polarisations. The film is free-standing and has that mean ε, and the sunlight is AM1.5G. The sphere is far smaller than the wavelength, and a value for a range is a mean over photon energy. The dip is the lowest clear local minimum from 390 to 750 nm, and its place is only rough.", "r²SCAN puts the filled d bands of Cu too high, so any transitions from them begin too low, in a true metal by some tenths of an eV.", "The lowest plasmon is taken as the first energy at which ε₁ rises through zero with an ε₂ under 2, or under 5 if that zero is sharp. The strongest peak of energy loss can lie far higher. Over 8 eV ε₁ often grazes zero, so the plasmon can be many eV wide, and another zero could have counted. Its energy hasn't been tested against measurement."], "values": {"unscreened_plasma_energy_of_free_electrons_eV": 5.04, "lowest_plasmon_eV": 14.44, "interband_onset_eV": null, "reflectance_percent": {"450 nm": 35, "550 nm": 36, "633 nm": 59, "650 nm": 61}, "permittivity_at_633_nm": {"ε1": -6.1, "ε2": 9.4}, "dip_in_reflectance": {"wavelength_nm": 490, "reflectance_percent": 27}, "interband_ε2": {"0.5 eV": 55, "0.75 eV": 26, "1 eV": 31, "1.25 eV": 33, "1.5 eV": 22, "2 eV": 8.4, "3 eV": 14, "5 eV": 11}, "plasmonic_quality_−ε1/ε2_at_633_nm": 0.65, "colour_CIELAB": {"L*": 69, "a*": 19, "b*": 7, "C*": 21}, "sunlight_absorbed_by_an_opaque_piece_percent": 43, "daylight_through_a_10_nm_film_percent": 50, "absorption_of_a_small_sphere_in_water_um2_per_um3": {"400 to 700 nm": 19, "700 to 1350 nm": 5.3}, "mean_interband_ε2_from_800_to_2500_nm": 31}, "structure": {"cell": {"a": 6.277}, "sites": [["Hf", "4a", 0, 0, 0], ["Pt", "4c", 0.25, 0.25, 0.25], ["Cu", "4d", 0.75, 0.75, 0.75], ["Zn", "4b", 0.5, 0.5, 0.5]], "relaxed_in": "r²SCAN", "starting_structure": "a calculated one from the Open Quantum Materials Database"}, "ground_state": {"method": "r²SCAN", "program": "dft", "energy_above_hull_meV_per_atom": 88, "magnetic_order": "none"}, "notes_on_the_results": {"notes": ["The mean ε₁ first rises through zero at 2.26 eV, but with an ε₂ of 6.5 that is too damped to count as a plasmon. The lowest zero that is sharp, or has little loss, is the plasmon at 14.44 eV.", "Up to 8 eV, the mean ε₂ of the transitions between bands has a local peak of 14 at 3.5 eV. It is already over 1 at 0.3 eV, the lowest energy that is looked at, so no onset is given. A clear window, in which it stays under 1 just above the plasmon, is looked for only where the plasmon lies under 5 eV.", "Between 0.5 and 5 eV, a small sphere of it in water absorbs with its most prominent peak at 2.16 eV, where its cross-section for each volume is 32 μm² per μm³ and ε is −1.9 + 7.0i. By 5 eV that cross-section has risen further, to 41. The sphere's plasmon needs ε₁ near −3.5 and a small ε₂."]}, "run_times": {"this_property": ["r²SCAN single point with independent-particle optics (4 atoms, 1,024 k-points, 69 bands, k·p interpolation between the k-points): 28 s on 4 vCPUs (Intel Xeon)."]}}